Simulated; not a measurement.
{"formula": "Ti6CO3N2", "space_group": "C2/m", "property": "surface energy and work function", "of": {"face": "(0 0 1)", "terminations": ["Ti, with O at 0.41 Å, Ti at 0.82 Å and C at 1.39 Å beneath it as cut", "N, with Ti at 0.59 Å, O at 0.99 Å, Ti at 1.38 Å and N at 1.97 Å beneath it as cut"]}, "method": {"name": "r²SCAN on a slab", "program": "dft", "known_error": "In our r²SCAN tests, work functions were 0.2 eV too low on average and up to 0.7 (37 faces of 16 crystals), and five elements' mean surface energies within 21% of measurement; compounds' are untested."}, "notes": ["The surface stress is rough: in our test on one face of a metal, it went from 0.8 to 1.9 N/m with the mesh and the thickness.", "The cut breaks 20.1 Ti–O (2.21 to 2.22 Å) and 15.1 Ti–N (2.06 to 2.07 Å) bonds per nm², for the two new faces together.", "The slab's two sides differ, so its energy and stress are their means, and any pair of numbers is in the order of the terminations.", "The slab is bare and stoichiometric. A learned potential (PET-OMat) chose its cut and starting positions, from which r²SCAN relaxed it, with its middle held. A reconstruction may have been missed, and no other thickness was tried."], "values": {"mean_surface_energy_J_per_m2": 2.37, "work_function_eV": [3.62, 3.5], "mean_tensile_surface_stress_averaged_over_directions_N_per_m": 2.5, "outer_atoms_move_out_from_slab_middle_A": [{"Ti": -0.06}, {"N": -0.13}]}, "structure": {"cell": {"a": 13.225, "b": 3.011, "c": 6.075, "beta": 103.93}, "sites": [["Ti", "4i", 0.1603, 0, 0.0972], ["Ti", "4i", 0.1731, 0, 0.567], ["Ti", "4i", 0.4949, 0, 0.7634], ["C", "2a", 0, 0, 0], ["O", "2c", 0, 0, 0.5], ["O", "4i", 0.3332, 0, 0.168], ["N", "4i", 0.3336, 0, 0.6675]], "relaxed_in": "r²SCAN", "starting_structure": "a calculated one from the Alexandria database", "slab": {"atoms": 24, "thickness_A": 11.8, "surface_cell": {"a": 3.01, "b": 6.78, "gamma": 77.2}}}, "ground_state": {"method": "r²SCAN", "program": "dft", "energy_above_hull_meV_per_atom": 25, "magnetic_order": "none"}, "notes_on_the_results": {"notes": ["Another cut of this face gives 2.36 J/m², as the mean of its two sides."]}, "run_times": {"this_property": ["The learned potential PET-OMat, first guess at the structure, which DFT may not use (12 atoms): 8 s on 4 vCPUs (Intel Xeon).", "The learned potential PET-OMat, screening and relaxations of candidate slabs, 3 runs (at most 112 atoms): from 47 s (1 face) to 3.7 min (16 faces) on 16 vCPUs (AMD EPYC), summing to 6.2 min.", "r²SCAN relaxation in a fixed cell, 4 runs (cell with vacuum): from 83 s (24 atoms, 72 k-points, 6 steps) to 23 min (72 atoms, 30 k-points, 8 steps) on 16 vCPUs, summing to 40 min.", "r²SCAN single point, 8 runs: from 37 s (24 atoms, 162 k-points, cell with vacuum) to 3.5 min (72 atoms, 63 k-points, cell with vacuum) on 16 vCPUs, summing to 13 min.", "Together these used 16 vCPU-hours.", "These runs were for 4 cuts of its faces together."]}}